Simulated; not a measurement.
{"property": "XPS core-level shifts at a defect", "host": "Hf₀.₅Zr₀.₅O₂ in hafnia's polar orthorhombic form, with Hf and Zr in alternate (001) planes", "formula": "HfZrO4", "space_group": "Pc", "defect": "F on a site of O next to Sc on a site of Hf", "symbol": "F_O–Sc_Hf(-2)", "charge": -2, "series": ["Core-level shifts of F in Hf₀.₅Zr₀.₅O₂ in hafnia's polar orthorhombic form, with Hf and Zr in alternate (001) planes", "Core-level shifts of the host's atoms around a guest on a site of O next to Sc on a site of Hf in Hf₀.₅Zr₀.₅O₂ in hafnia's polar orthorhombic form, with Hf and Zr in alternate (001) planes"], "method": "Every value is calculated by DFT, and not measured, in the plane-wave PAW program VASP 6.6.1. The cell has 144 sites, on a lattice from r²SCAN in our DFT code, with one mean-value k-point, a cutoff of 410 eV and the PAW files F, Hf_sv_GW, O, Sc_sv and Zr_sv. The start is the lowest state of this charge in an earlier search of many sites, shapes and spins, in r²SCAN and HSE06. Its relaxation is in the meta-GGA r²SCAN, as a closed shell. That state's bonds, charges and core levels are used to choose at most three atoms, within 5.5 Å of the defect. On that structure, r²SCAN, the screened hybrid HSE06 and the GGA PBEsol give each one's binding energy as the difference of two total energies (ΔSCF), without and with a whole core hole. Its electron leaves the cell, the valence electrons relax, and the atoms and the other core electrons are held. The hole has no spin, and there is no spin–orbit coupling. Such an energy holds a constant of the PAW file, so only its shift is given, from a reference in the same supercell. Our own code aligns each cell with the perfect one by its far atoms' core levels, and takes out the potential of a charged defect's images, as Kumagai and Oba's point charges (Phys. Rev. B 89, 195205) in the crystal's calculated static permittivity. Bader charges are from critic2, with the smooth valence density summed in the whole density's basins, so they can differ from all-electron ones. The warm-ups start from neutral atoms' density, which in a charged cell draws a harmless warning from VASP's mixer (BRMIX).", "definitions": "A positive shift is to a higher binding energy. It's that between two peaks of one sample, with one Fermi level, in the limit of few defects. A defect that moves the Fermi level also moves all the peaks together, which isn't counted. A charged defect's own potential is counted, with no screening by free carriers or by a nearby defect of the other sign. The initial-state part is from the Kohn–Sham core level in the ground state, and the screening part is the rest, which is negative where the electrons screen the hole better than at the reference. The final state is the one that an SCF with a closed shell reached, and there are no satellites, widths or intensities. Few atoms lie beside a dilute defect, so a shift doesn't show that its peak could be seen. A small v is a vacancy.", "lab_check": "This method missed its lab check, whose mark was a mean miss of 25%. On 36 shifts of a host's atom with one or two known bonds changed, r²SCAN's mean miss was 0.63 eV, or 56% of the measured shifts' mean size (59% in HSE06 and 52% in PBEsol). Of the 34 that were measured at 0.3 eV or more, it gave 33 the right sign and 1 almost no shift, but it gave the smaller shift of Si–H in silicon the wrong sign. All are lines of O, C, Si, Ge or As, so no metal's line was checked, and none was measured at a lone defect in a bulk crystal. They are of the same bond at a surface, at an interface or in a film, where its strain, screening and charge differ. Our shift was too large in 13 of the 14 where our defect was charged (mostly O–H), and too small in 15 of the 22 where it was neutral. On 6 shifts between two forms of a guest, mostly in heavily doped or implanted samples, r²SCAN's mean miss was 2.55 eV (89%), with every sign right. Most of that miss is from two shifts in SiO₂ between forms of opposite charge, which it made about 2.5 times too large.", "known_error": "In our tests in r²SCAN, a cell about twice as large moved 35 shifts at 16 charged defects by a mean 0.02 eV (1.5% of their mean size) and at most 0.08, and 12 shifts at 6 neutral ones by a mean 0.04 eV (6%) and at most 0.15, at a deep defect in silicon. A cutoff of 600 eV with harder PAW files for the light elements moved 20 shifts by a mean 0.01 eV (0.7%). Like atoms' core levels in the perfect cells differ by up to 0.04 eV, and mostly by under 0.01, so a shift of under 0.1 eV means little. Searching 61 defects again, with three times the random moves, found a lower state at 7 of their 183 stable charges (4%).", "lines": [{"line": "F 1s", "atom": "F1", "which": "the defect's own F", "neighbours_in_r²SCAN": "2 Zr at 2.20 to 2.25 Å, 1 Sc at 2.27 Å and 6 O at 2.53 to 2.83 Å", "Bader_charge_in_r²SCAN_e": -0.82, "against": "the line of F_O(+1) in the same crystal", "shift_eV": {"r²SCAN": -0.96, "HSE06": -0.96, "PBEsol": -0.91}, "agreement_between_methods": "The three methods agree on the sign. They span 0.05 eV, or 5% of their mean size.", "parts_in_r²SCAN_eV": {"initial_state": -0.87, "screening": -0.09}, "alignment_and_images_included_in_r²SCAN_eV": -0.45, "reference_sites_in_r²SCAN": [{"neighbours": "2 Hf at 2.14 to 2.28 Å, 1 Zr at 2.32 Å and 5 O at 2.49 to 2.73 Å", "Bader_charge_e": -0.81}]}, {"line": "Sc 2p", "atom": "Sc2", "which": "the defect's own Sc", "neighbours_in_r²SCAN": "6 O at 2.06 to 2.25 Å and 1 F at 2.27 Å", "Bader_charge_in_r²SCAN_e": 2.12, "against": "the line of Sc_Hf(-1) in the same crystal", "no_value": {"r²SCAN": "With the core hole, the electrons didn't pass our tests of convergence."}}, {"line": "Zr 3d", "atom": "Zr7", "which": "the Zr whose bonds the defect changes most, or one of several such, which is on or near a site of its own, 2.2 Å from the nearest part of the defect", "neighbours_in_r²SCAN": "6 O at 2.10 to 2.24 Å and 1 F at 2.20 Å", "Bader_charge_in_r²SCAN_e": 2.4, "against": "the line of Zr in the perfect crystal", "note": "With the hole the lowest empty level lies only 0.05 eV in PBEsol above the highest filled one, at this k-point. So some charge may have fallen towards that hole, or another final state may lie close by, and this shift is less sure.", "shift_eV": {"r²SCAN": -1.94, "HSE06": -2.24, "PBEsol": -1.67}, "agreement_between_methods": "The three methods agree on the sign. They span 0.57 eV, or 29% of their mean size.", "parts_in_r²SCAN_eV": {"initial_state": -0.93, "screening": -1.01}, "alignment_and_images_included_in_r²SCAN_eV": -0.3, "reference_sites_in_r²SCAN": [{"neighbours": "7 O at 2.04 to 2.26 Å", "Bader_charge_e": 2.67}]}], "structure_in_r²SCAN": {"shape": "One F lies on a 3-fold site of O, with 2 Zr at 2.20 to 2.25 Å, 1 Sc at 2.27 Å and 6 O at 2.53 to 2.83 Å. One Sc lies on a 7-fold site of Hf, with 6 O at 2.06 to 2.25 Å and 1 F at 2.27 Å. Those two atoms are 2.27 Å apart. The site of O that holds F is of kind 4 of 4, which has 2 Zr at 2.04 to 2.16 Å and 1 Hf at 2.13 Å in the perfect crystal.", "largest_force_eV_per_Å": 0.03, "triplet_above_the_closed_shell_at_this_structure_and_k_point_eV": 0.49, "nearest_and_most_shifted_atoms": {"columns": "atom, x, y and z (Å from the defect's middle), Bader charge (e), and initial-state shift (eV; F 1s, Hf 4f, O 1s, Sc 2p and Zr 3d) from its own site in the perfect crystal, or for one of the defect's own atoms from its reference", "rows": ["F1 0.266 0.539 0.966 -0.82 -0.87", "Sc2 -0.265 -0.539 -0.965 +2.12 +0.09", "O3 -1.168 1.183 -1.643 -1.32 -0.45", "O4 -1.633 -1.479 0.371 -1.34 -0.37", "O5 0.831 -1.917 -2.181 -1.35 -0.38", "O6 1.470 0.528 -1.648 -1.33 -0.42", "Zr7 -0.609 2.420 1.708 +2.40 -0.93", "O8 -1.854 -1.524 -2.188 -1.34 -0.29", "Zr9 2.107 -0.536 1.687 +2.65 -0.16", "O10 1.017 -1.806 0.384 -1.34 -0.32", "O11 2.841 1.169 0.887 -1.32 -0.19", "O12 -2.334 1.238 0.905 -1.33 -0.29", "O13 0.928 3.154 0.332 -1.37 -0.16", "O14 1.517 0.411 3.503 -1.32 -0.34", "O15 -1.164 1.160 3.480 -1.33 -0.34", "O16 0.776 -1.893 2.917 -1.35 -0.21", "Hf17 2.421 2.163 4.187 +2.62 -0.53", "Zr18 1.857 4.528 1.721 +2.27 -1.14", "O19 3.465 3.553 2.911 -1.35 -0.42", "Hf20 -0.235 4.504 4.094 +2.40 -0.67"]}, "references": {"F_O(+1)": "One F lies on a 3-fold site of O, with 2 Hf at 2.14 to 2.28 Å, 1 Zr at 2.32 Å and 5 O at 2.49 to 2.73 Å. The site of O that holds F is of kind 3 of 4, which has 2 Hf at 2.04 to 2.13 Å and 1 Zr at 2.17 Å in the perfect crystal.", "Sc_Hf(-1)": "One Sc lies on a 7-fold site of Hf, with 7 O at 2.07 to 2.33 Å."}, "primitive_cell_Å": ["0.0000 5.0511 0.0000", "-0.0077 0.0000 5.0781", "5.2654 0.0000 -0.0080"], "supercell_matrix": [[-2, 1, -1], [1, -2, -1], [-1, -2, 1]], "nearest_image_Å": 12.5}, "run_times": ["r²SCAN relaxation in VASP, with core levels and a triplet's single point, 3 runs (144 atoms): 876 to 1,274 s each on 16 vCPUs (AMD EPYC, Intel Xeon).", "r²SCAN relaxation of the perfect cell in VASP, with core levels (144 atoms): 748 s on 16 vCPUs (AMD EPYC).", "r²SCAN single point in VASP, and its Bader charges in critic2, 4 runs (144 atoms): 203 to 280 s each on 16 vCPUs (AMD EPYC, Intel Xeon).", "r²SCAN single points without a core hole and with each, in VASP, from a semilocal warm-up, 5 runs (144 atoms): 449 to 3,526 s each on 16 vCPUs (AMD EPYC, Intel Xeon).", "HSE06 single point without a core hole, in VASP, from a semilocal warm-up, 3 runs (144 atoms): 1,034 to 1,855 s each on 16 vCPUs (AMD EPYC, Intel Xeon).", "HSE06 single point with a core hole, in VASP, from a semilocal warm-up, 8 runs (144 atoms): 953 to 1,467 s each on 16 vCPUs (AMD EPYC, Intel Xeon).", "PBEsol single points without a core hole and with each, in VASP, from a semilocal warm-up, 4 runs (144 atoms): 162 to 1,380 s each on 16 vCPUs (AMD EPYC, Intel Xeon).", "PBEsol single point without a core hole, in VASP, from a semilocal warm-up (144 atoms): 122 s on 16 vCPUs (AMD EPYC)."]}